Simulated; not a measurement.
{"subject": "A step of wet etching: the Si–H bond of Si–H at a corner of a ten-atom cage cut from silicon and capped with H, as on a (111) face, attacked in water by OH⁻ with N(CH₃)₄⁺, with 3 further water molecules", "context": "The cluster is a free molecule that stands for one site of silicon, with no lattice to hold it. The etchant is met in concentrated TMAH. Clusters and etchants are crossed systematically, so this needn't be a workable etch, and one step's rate isn't a film's etch rate.", "cluster_smiles": "[SiH2]1[SiH]2[SiH2][SiH]3[SiH2][SiH]1[SiH2][Si:1]([H:2])([SiH2]2)[SiH2]3", "etchant_smiles": "[OH-:3].C[N+](C)(C)C", "numbered_atoms": "1 is the centre, 2 leaves it, and 3 or an atom like it attacks. Protons on N, O, S and halogens are free to move, so the names are of the starting forms.", "total_charge": 0, "method": {"search": "A learned potential (OrbMol-v2), with a correction for the solvent that we fitted to DFT, searched at random for the complexes, intermediates and saddles, with protons passing directly or by way of the other molecules. It kept only paths on which the named etchant breaks the named bond, though a water may bind the centre too, and which leave the cluster's other bonds whole. So an attack by another of the molecules, on another bond or on a capping group may be faster. Most of that search ran on a quicker network that we taught to copy the potential, which then refined the lowest. All structures are closed shells, so no path by way of radicals, or of the solid's own electrons and holes, was searched.", "structures_and_vibrations": "B3LYP-D4 in PySCF, in a C-PCM continuum of water with SMD's radii (but at least 2 Å for metals), then converged the lowest candidates, followed each saddle downhill to both its ends by relaxations in short steps, and gave the vibrations, by differences of its forces. Its basis is def2-SVP on H to F, and def2-TZVP on heavier atoms without the main groups' f functions, with diffuse functions on N, chalcogens and halogens. Every structure, vibration and energy here is from DFT or beyond. ", "energies": "Final energies are single points by PySCF, in the def2-TZVPD basis with density fitting, in SMD's continuum of water at 25 °C, with SMD18's radii for Br and I and at least 2 Å for each metal. Elements past Kr have def2's scalar-relativistic core potentials, and there is no other relativity, no spin–orbit coupling and no counterpoise correction. The second continuum is C-PCM, with 1.2 times the van der Waals radii (1.32 Å for H, and at least 2.4 Å for metals) and no surface tensions. The values in a vacuum are on the same structures. There most ions with two or more negative charges don't bind their last electrons, which only the basis holds in. CCSD(T) is a composite estimate of its basis limit in a vacuum, with ωB97M-V's solvation energy added: Hartree–Fock in quadruple zeta, MP2's correlation extrapolated from triple and quadruple zeta (both by PySCF), and Psi4's DLPNO-CCSD(T) less its local MP2 in triple zeta, with its normal cut-offs, but for a tight one on pairs and looser ones on triples. The bases are jun-cc-pV(n+d)Z for H, B to F and Al to Cl, cc-pwCVnZ for the d block, and aug-cc-pwCVnZ less its highest diffuse shell for the heavier p block, with core potentials from Cu on. The d block's outer cores and the heavier p block's d shells are correlated, and other cores are frozen. On 14 small reactions of ours, the local approximation was 0.014 eV (0.6% of their mean size) from canonical CCSD(T) on average, and at most 0.04 eV (3%), and bound every complex a little too weakly.", "charges_and_bond_orders": "Charges, Wiberg's bond orders (both in intrinsic atomic orbitals) and frontier levels are ωB97M-V's in SMD. Atoms are numbered by their lines in that point's own structure, and angles are in degrees.", "free_energies": "A free energy adds to each method's energy the zero-point and thermal terms of a rigid rotor and harmonic oscillator, with Grimme's free-rotor entropy for soft modes, at 1 mol/L. Each state is the lowest arrangement that was found for it, with no symmetry number or entropy of conformers, so values are for one bond. Changes of conformer and of hydrogen bonds, the moves of protons away from an intermediate's centre or within the reactants' and products' complexes, and a metal's uptake of water are all taken to be fast.", "barriers_and_rates": "The barrier is the largest rise in free energy along the path, from the separate reactants, their complex, or any intermediate that is reached before that rise's top. B3LYP-D4, with estimated thermal terms, judges which minima off the path are so reached. But where such a minimum seemed deep enough to raise the barrier, and its way in lay within about 30 kJ/mol of that top, ωB97M-V at 25 °C settles it for all methods. Every method's barrier is along the path that is lowest by ωB97M-V, which needn't be its own lowest. Rates are Eyring's, with no tunnelling or recrossing. The continuum is that of pure water at 25 °C at every temperature, which is a rough stand-in for a hot or concentrated bath, and its own entropy is counted in the energy. Bringing molecules together costs a gas's entropy here, so a barrier from the separate reactants probably grows too fast with temperature, by roughly 15 kJ/mol in 100 K, and these rates give no reliable activation energy."}, "known_errors": "These calculations missed their check against measurements, in every method. On 31 measured rates of molecules in water, ωB97M-V's barriers are 13 kJ/mol (17%) off on average, which is over a hundredfold in rate. It orders 49 of 53 clearly different pairs of molecules' rates rightly, but its differences are about as far off as the measured ones are large. Against 19 etch rates of Si, Ge and their compounds, each taken as one site's barrier, it's 27 kJ/mol (30%) off, and orders only 16 of 21 clear pairs rightly, so it doesn't predict selectivities. Its 22 activation energies are 30 kJ/mol (51%) too low on average. No molecule tested an oxidation, fluoride's attack on Si, or any bond of Si or Ge but Si–O, and nothing tested HfO₂, ZrO₂, a low-k film or any III–V compound but AlN. For Si–Si and Si–H bonds, ωB97M-V's barriers are 4 kJ/mol (5%) off on average against five etch rates of silicon, in baths with no oxidant. Water's own path also runs in such a bath, so a barrier above water's doesn't mean that this etchant slows the step. In our own tests, three new searches in place of the one, with an earlier and less thorough way of following them up, moved 102 barriers by 4 kJ/mol (6%) on average, 13 of them by over 10, and by at most 26. Converging and vibrating the structures again in a triple-zeta basis on every atom moved 21 smaller cases' barriers by 1.2 kJ/mol (1.4%) on average, and by at most 4. The forces leave out the grid's response. Adding it, on a finer grid, moved 34 structures' free energies by 0.3 kJ/mol on average (0.4% of a typical barrier), and by at most 3.", "separate_reactants": {"about": "The zero of every level is the cluster alone at 1 mol/L, and the etchant together with its waters at 1 mol/L, each in the continuum. That leaves out the coming together of C₄H₁₂N⁺ and OH⁻ from a dilute bath, whose free energy is +6 kJ/mol by ωB97M-V at 1 mol/L, from three waters round each.", "cluster": {"centre": "Si8", "centre's_charge": 0.03, "centre's_neighbours": [{"atoms": "Si8–H22", "group": "H, which leaves", "length_ang": 1.492, "bond_order": 0.96, "charge": -0.08}, {"atoms": "Si8–Si7", "group": "SiH₂(Si)", "length_ang": 2.347, "bond_order": 0.99, "charge": 0.24, "angle_from_the_leaving_atom": 110}, {"atoms": "Si8–Si9", "group": "SiH₂(Si)", "length_ang": 2.347, "bond_order": 0.99, "charge": 0.24, "angle_from_the_leaving_atom": 110}, {"atoms": "Si8–Si10", "group": "SiH₂(Si)", "length_ang": 2.347, "bond_order": 0.99, "charge": 0.24, "angle_from_the_leaving_atom": 110}], "highest_filled_eV": -9.508, "lowest_empty_eV": 0.382}, "etchant_with_its_waters": {"molecules": "C₄H₁₂N⁺ + OH⁻ + 3 H₂O", "highest_filled_eV": -9.823}}, "mechanism": "associative: the centre takes a new group, and the bond breaks afterwards", "lowest_path_found": [{"point": "the reactants' complex", "molecules": "Si₁₀H₁₆ + C₄H₁₂N⁺ + OH⁻ + 3 H₂O", "free_energy_at_25_C_kJ_per_mol": {"ωB97M-V": 23.8, "PBE0-D3(BJ)": 23.6, "r²SCAN-D4": 28.0, "LC-ωPBE-D3(BJ)": 21.4, "ωB97M-V in C-PCM": 37.8}, "energy_without_thermal_terms_by_ωB97M-V_kJ_per_mol": -35.4, "centre": "Si8", "centre's_charge": 0.03, "centre's_neighbours": [{"atoms": "Si8–H9", "group": "H, which leaves", "length_ang": 1.492, "bond_order": 0.95, "charge": -0.08}, {"atoms": "Si8–Si7", "group": "SiH₂(Si)", "length_ang": 2.347, "bond_order": 0.99, "charge": 0.24, "angle_from_the_leaving_atom": 110}, {"atoms": "Si8–Si10", "group": "SiH₂(Si)", "length_ang": 2.347, "bond_order": 0.99, "charge": 0.24, "angle_from_the_leaving_atom": 109}, {"atoms": "Si8–Si11", "group": "SiH₂(Si)", "length_ang": 2.344, "bond_order": 0.99, "charge": 0.23, "angle_from_the_leaving_atom": 110}]}, {"point": "saddle 1", "what": "Between the two ends of its descents, Si8–O20 forms.", "unstable_mode_per_cm": "104i", "that_mode_mostly_changes": ["Si8–O20"], "free_energy_at_25_C_kJ_per_mol": {"ωB97M-V": 51.8, "PBE0-D3(BJ)": 54.9, "r²SCAN-D4": 54.8, "LC-ωPBE-D3(BJ)": 58.2, "ωB97M-V in C-PCM": 46.6}, "energy_without_thermal_terms_by_ωB97M-V_kJ_per_mol": -15.0, "centre": "Si8", "centre's_charge": 0.17, "centre's_neighbours": [{"atoms": "Si8–H9", "group": "H, which leaves", "length_ang": 1.486, "bond_order": 0.94, "charge": -0.1}, {"atoms": "Si8–Si7", "group": "SiH₂(Si)", "length_ang": 2.341, "bond_order": 0.99, "charge": 0.24, "angle_from_the_leaving_atom": 117}, {"atoms": "Si8–Si10", "group": "SiH₂(Si)", "length_ang": 2.403, "bond_order": 0.9, "charge": 0.15, "angle_from_the_leaving_atom": 98}, {"atoms": "Si8–Si11", "group": "SiH₂(Si)", "length_ang": 2.341, "bond_order": 0.99, "charge": 0.24, "angle_from_the_leaving_atom": 116}, {"atoms": "Si8–O20", "group": "OH", "length_ang": 2.524, "bond_order": 0.11, "charge": -0.92, "hydrogen_bonds_accepted": 2, "angle_from_the_leaving_atom": 77}]}, {"point": "intermediate 1", "what": "an adduct", "molecules": "Si₁₀H₁₇O⁻ + C₄H₁₂N⁺ + 3 H₂O", "free_energy_at_25_C_kJ_per_mol": {"ωB97M-V": 17.0, "PBE0-D3(BJ)": 24.1, "r²SCAN-D4": 28.5, "LC-ωPBE-D3(BJ)": 35.6, "ωB97M-V in C-PCM": 9.3}, "energy_without_thermal_terms_by_ωB97M-V_kJ_per_mol": -47.0, "centre": "Si8", "centre's_charge": 0.51, "centre's_neighbours": [{"atoms": "Si8–H9", "group": "H, which leaves", "length_ang": 1.489, "bond_order": 0.89, "charge": -0.15}, {"atoms": "Si8–Si7", "group": "SiH₂(Si)", "length_ang": 2.34, "bond_order": 0.96, "charge": 0.2, "angle_from_the_leaving_atom": 114}, {"atoms": "Si8–Si10", "group": "SiH₂(Si)", "length_ang": 2.337, "bond_order": 0.97, "charge": 0.19, "angle_from_the_leaving_atom": 117}, {"atoms": "Si8–Si11", "group": "SiH₂(Si)", "length_ang": 2.855, "bond_order": 0.45, "charge": -0.13, "angle_from_the_leaving_atom": 78}, {"atoms": "Si8–O12", "group": "OH", "length_ang": 1.782, "bond_order": 0.5, "charge": -0.87, "hydrogen_bonds_accepted": 2, "angle_from_the_leaving_atom": 98}], "imaginary_modes_counted_as_real_per_cm": ["20i"]}, {"point": "saddle 2", "what": "Between the two ends of its descents, Si8–H9 breaks.", "unstable_mode_per_cm": "245i", "that_mode_mostly_changes": ["Si8–H9"], "free_energy_at_25_C_kJ_per_mol": {"ωB97M-V": 70.1, "PBE0-D3(BJ)": 67.1, "r²SCAN-D4": 69.5, "LC-ωPBE-D3(BJ)": 76.9, "ωB97M-V in C-PCM": 72.7}, "energy_without_thermal_terms_by_ωB97M-V_kJ_per_mol": 8.9, "centre": "Si8", "centre's_charge": 0.53, "centre's_neighbours": [{"atoms": "Si8–H9", "group": "H, which leaves", "length_ang": 2.295, "bond_order": 0.18, "charge": -0.44}, {"atoms": "Si8–Si7", "group": "SiH₂(Si)", "length_ang": 2.349, "bond_order": 0.94, "charge": 0.19, "angle_from_the_leaving_atom": 85}, {"atoms": "Si8–Si10", "group": "SiH₂(Si)", "length_ang": 2.349, "bond_order": 0.94, "charge": 0.2, "angle_from_the_leaving_atom": 84}, {"atoms": "Si8–Si11", "group": "SiH₂(Si)", "length_ang": 2.389, "bond_order": 0.87, "charge": 0.16, "angle_from_the_leaving_atom": 167}, {"atoms": "Si8–O19", "group": "OH", "length_ang": 1.691, "bond_order": 0.71, "charge": -0.91, "hydrogen_bonds_accepted": 0, "angle_from_the_leaving_atom": 72}]}, {"point": "intermediate 2", "what": "an intermediate with the bond broken and a new group on the centre", "molecules": "Si₁₀H₁₆O + C₄H₁₂N⁺ + H⁻ + 3 H₂O", "free_energy_at_25_C_kJ_per_mol": {"ωB97M-V": 53.3, "PBE0-D3(BJ)": 48.7, "r²SCAN-D4": 47.0, "LC-ωPBE-D3(BJ)": 57.6, "ωB97M-V in C-PCM": 56.4}, "energy_without_thermal_terms_by_ωB97M-V_kJ_per_mol": -2.7, "centre": "Si8", "centre's_charge": 0.54, "centre's_neighbours": [{"atoms": "Si8–H9", "group": "H, which leaves", "length_ang": 3.389, "bond_order": 0, "charge": -0.48}, {"atoms": "Si8–Si7", "group": "SiH₂(Si)", "length_ang": 2.358, "bond_order": 0.94, "charge": 0.17, "angle_from_the_leaving_atom": 91}, {"atoms": "Si8–Si10", "group": "SiH₂(Si)", "length_ang": 2.357, "bond_order": 0.94, "charge": 0.19, "angle_from_the_leaving_atom": 91}, {"atoms": "Si8–Si11", "group": "SiH₂(Si)", "length_ang": 2.351, "bond_order": 0.96, "charge": 0.21, "angle_from_the_leaving_atom": 147}, {"atoms": "Si8–O19", "group": "OH", "length_ang": 1.662, "bond_order": 0.78, "charge": -0.92, "hydrogen_bonds_accepted": 1, "angle_from_the_leaving_atom": 38}], "imaginary_modes_counted_as_real_per_cm": ["13i"]}, {"point": "saddle 3", "what": "Between the two ends of its descents, H52 moves from O19 to H9.", "unstable_mode_per_cm": "773i", "that_mode_mostly_changes": ["H9–H52", "O19–H52"], "free_energy_at_25_C_kJ_per_mol": {"ωB97M-V": 51.3, "PBE0-D3(BJ)": 45.4, "r²SCAN-D4": 41.8, "LC-ωPBE-D3(BJ)": 55.8, "ωB97M-V in C-PCM": 54.7}, "energy_without_thermal_terms_by_ωB97M-V_kJ_per_mol": 0.1, "note": "By ωB97M-V, with the thermal terms, it lies under a neighbouring minimum, and so is no barrier from that side.", "centre": "Si8", "centre's_charge": 0.56, "centre's_neighbours": [{"atoms": "Si8–H9", "group": "H, which leaves", "length_ang": 3.344, "bond_order": 0, "charge": -0.44}, {"atoms": "Si8–Si7", "group": "SiH₂(Si)", "length_ang": 2.359, "bond_order": 0.93, "charge": 0.16, "angle_from_the_leaving_atom": 93}, {"atoms": "Si8–Si10", "group": "SiH₂(Si)", "length_ang": 2.358, "bond_order": 0.94, "charge": 0.18, "angle_from_the_leaving_atom": 91}, {"atoms": "Si8–Si11", "group": "SiH₂(Si)", "length_ang": 2.353, "bond_order": 0.96, "charge": 0.2, "angle_from_the_leaving_atom": 147}, {"atoms": "Si8–O19", "group": "OH", "length_ang": 1.652, "bond_order": 0.8, "charge": -0.94, "hydrogen_bonds_accepted": 1, "angle_from_the_leaving_atom": 37}], "other_changing_bonds": [{"atoms": "H9–H52", "length_ang": 1.131, "bond_order": 0.37}, {"atoms": "O19–H52", "length_ang": 1.131, "bond_order": 0.5}]}, {"point": "the products' complex", "molecules": "Si₁₀H₁₅O⁻ + C₄H₁₂N⁺ + H₂ + 3 H₂O", "free_energy_at_25_C_kJ_per_mol": {"ωB97M-V": -66.3, "PBE0-D3(BJ)": -58.2, "r²SCAN-D4": -67.2, "LC-ωPBE-D3(BJ)": -60.5, "ωB97M-V in C-PCM": -71.5}, "energy_without_thermal_terms_by_ωB97M-V_kJ_per_mol": -96.0, "centre": "Si8", "centre's_charge": 0.6, "centre's_neighbours": [{"atoms": "Si8–H9", "group": "H₂, which leaves", "length_ang": 5.61, "bond_order": 0, "charge": 0.0}, {"atoms": "Si8–Si7", "group": "SiH₂(Si)", "length_ang": 2.366, "bond_order": 0.92, "charge": 0.16}, {"atoms": "Si8–Si10", "group": "SiH₂(Si)", "length_ang": 2.363, "bond_order": 0.92, "charge": 0.15}, {"atoms": "Si8–Si11", "group": "SiH₂(Si)", "length_ang": 2.364, "bond_order": 0.92, "charge": 0.16}, {"atoms": "Si8–O12", "group": "O", "length_ang": 1.62, "bond_order": 0.9, "charge": -1.01, "hydrogen_bonds_accepted": 3}], "imaginary_modes_counted_as_real_per_cm": ["65i"]}], "barrier": {"at_25_C_kJ_per_mol": {"ωB97M-V": 70.1, "PBE0-D3(BJ)": 67.1, "r²SCAN-D4": 69.5, "LC-ωPBE-D3(BJ)": 76.9, "ωB97M-V in C-PCM": 72.7}, "range_over_the_methods_kJ_per_mol": 9.8, "that_range_as_percent_of_ωB97M-V's_barrier": 14, "by_ωB97M-V_it_runs": "from the separate reactants to saddle 2", "its_parts_by_ωB97M-V_kJ_per_mol": {"energy_in_a_vacuum": -30.5, "the_continuum": 39.4, "zero_point_energy": 2.6, "thermal_enthalpy": -0.1, "minus_T_times_entropy": 58.8}, "the_same_rise_by_the_structures'_B3LYP-D4_kJ_per_mol": 98.8}, "rates": [{"celsius": 25, "barrier_by_ωB97M-V_kJ_per_mol": 70.1, "log10_of_the_rate_per_second_with_1_mol_per_L_of_etchant_with_its_parts_together": {"ωB97M-V": 0.5, "PBE0-D3(BJ)": 1.0, "r²SCAN-D4": 0.6, "LC-ωPBE-D3(BJ)": -0.7, "ωB97M-V in C-PCM": 0.1}}, {"celsius": 80, "barrier_by_ωB97M-V_kJ_per_mol": 81.2, "log10_of_the_rate_per_second_with_1_mol_per_L_of_etchant_with_its_parts_together": {"ωB97M-V": 0.9, "PBE0-D3(BJ)": 1.3, "r²SCAN-D4": 0.9, "LC-ωPBE-D3(BJ)": -0.1, "ωB97M-V in C-PCM": 0.5}}], "another_path": {"mechanism": "associative: the centre takes a new group, and the bond breaks afterwards", "points": ["the reactants' complex", "saddle 1", "intermediate 1", {"point": "saddle 4", "what": "Between the two ends of its descents, Si8–H9 breaks and H52 moves from O19 to H9.", "unstable_mode_per_cm": "277i", "that_mode_mostly_changes": ["Si8–H9"], "free_energy_at_25_C_kJ_per_mol": {"ωB97M-V": 75.6, "PBE0-D3(BJ)": 73.5, "r²SCAN-D4": 77.4, "LC-ωPBE-D3(BJ)": 81.7, "ωB97M-V in C-PCM": 78.8}, "energy_without_thermal_terms_by_ωB97M-V_kJ_per_mol": 14.1, "centre": "Si8", "centre's_charge": 0.5, "centre's_neighbours": [{"atoms": "Si8–H9", "group": "H, which leaves", "length_ang": 2.311, "bond_order": 0.19, "charge": -0.46}, {"atoms": "Si8–Si7", "group": "SiH₂(Si)", "length_ang": 2.35, "bond_order": 0.95, "charge": 0.2, "angle_from_the_leaving_atom": 84}, {"atoms": "Si8–Si10", "group": "SiH₂(Si)", "length_ang": 2.345, "bond_order": 0.95, "charge": 0.22, "angle_from_the_leaving_atom": 85}, {"atoms": "Si8–Si11", "group": "SiH₂(Si)", "length_ang": 2.387, "bond_order": 0.87, "charge": 0.16, "angle_from_the_leaving_atom": 166}, {"atoms": "Si8–O19", "group": "OH", "length_ang": 1.7, "bond_order": 0.69, "charge": -0.88, "hydrogen_bonds_accepted": 1, "angle_from_the_leaving_atom": 71}]}, "the products' complex"], "barrier_at_25_C_kJ_per_mol": {"ωB97M-V": 75.6, "PBE0-D3(BJ)": 73.5, "r²SCAN-D4": 77.4, "LC-ωPBE-D3(BJ)": 81.7, "ωB97M-V in C-PCM": 78.8}}, "net_reaction": {"about": "That bond's reaction with the neutral reagent, between separate molecules in the continuum with no explicit water, each at 1 mol/L but for water, which is pure. Against eight measured equilibria, ωB97M-V's net reactions are 28 kJ/mol (109%) too favourable for the four in which HF replaces a borate's OH, and 6 (47%) off on average for the rest.", "smiles": "O + [SiH2]1[SiH]2[SiH2][SiH]3[SiH2][SiH]1[SiH2][SiH]([SiH2]2)[SiH2]3 >> O[Si]12[SiH2][SiH]3[SiH2][SiH]([SiH2][SiH]([SiH2]3)[SiH2]1)[SiH2]2 + [H][H]", "free_energy_at_25_C_kJ_per_mol": {"ωB97M-V": -37.4, "PBE0-D3(BJ)": -30.8, "r²SCAN-D4": -42.5, "LC-ωPBE-D3(BJ)": -33.0, "CCSD(T)": -34.0, "ωB97M-V in C-PCM": -44.7}, "energy_without_thermal_terms_by_ωB97M-V_kJ_per_mol": -24.8}, "starts_in_the_search": 8222, "series": ["Si–H on cages cut from silicon, in which what changes is the site", "Si–H at a corner of a ten-atom cage cut from silicon and capped with H, as on a (111) face with each etchant"], "structures_ang": {"the separate cluster": ["Si 2.608 -0.470 -0.555", "Si 1.339 -1.629 1.045", "Si -0.480 -2.666 -0.016", "Si -1.821 -1.046 -1.058", "Si -0.543 0.114 -2.649", "Si 1.279 1.159 -1.601", "Si 0.479 2.664 0.014", "Si -0.793 1.516 1.619", "Si 0.545 -0.113 2.651", "Si -2.605 0.468 0.556", "H 3.126 -1.426 -1.574", "H 3.776 0.179 0.103", "H 2.189 -2.660 1.708", "H -1.287 -3.418 0.986", "H 0.016 -3.638 -1.030", "H -2.979 -1.706 -1.727", "H -0.052 -0.833 -3.688", "H -1.392 1.138 -3.322", "H 2.089 1.896 -2.615", "H -0.364 3.701 -0.643", "H 1.624 3.352 0.674", "H -1.299 2.478 2.642", "H -0.253 -0.840 3.678", "H 1.694 0.539 3.339", "H -3.433 -0.253 1.562", "H -3.466 1.494 -0.097"], "the reactants' complex": ["Si -1.990 -0.822 4.843", "Si -1.175 -2.891 4.090", "Si -2.261 -3.517 2.104", "Si -1.926 -1.873 0.460", "Si -2.849 0.121 1.283", "Si -1.665 0.813 3.188", "Si 0.634 1.008 2.754", "Si 1.486 -1.052 2.020", "H 2.950 -0.929 1.762", "Si 1.124 -2.682 3.669", "Si 0.375 -1.666 0.050", "O 3.218 1.328 -0.641", "C -1.547 1.185 -2.762", "N -0.643 2.361 -2.546", "C -1.263 3.585 -3.148", "C 0.681 2.098 -3.198", "C -0.440 2.575 -1.077", "O 3.377 -0.592 -2.418", "O 1.347 -1.450 -3.827", "O 4.179 -2.451 -0.772", "H -1.281 -0.434 6.094", "H -3.442 -0.932 5.158", "H -1.404 -3.930 5.137", "H -1.725 -4.827 1.639", "H -3.719 -3.686 2.359", "H -2.629 -2.271 -0.795", "H -2.857 1.181 0.243", "H -4.264 -0.136 1.675", "H -2.200 2.121 3.667", "H 1.329 1.428 4.004", "H 0.878 2.055 1.725", "H 1.834 -2.300 4.922", "H 1.677 -3.988 3.213", "H 0.611 -0.636 -0.993", "H 0.894 -2.967 -0.452", "H 2.279 1.427 -0.432", "H -1.688 1.048 -3.841", "H -2.506 1.388 -2.271", "H -1.076 0.299 -2.323", "H -2.232 3.757 -2.666", "H -1.395 3.415 -4.224", "H -0.593 4.436 -2.976", "H 1.326 2.970 -3.038", "H 0.515 1.934 -4.269", "H 1.124 1.209 -2.739", "H -1.409 2.803 -0.619", "H 0.257 3.410 -0.939", "H -0.028 1.657 -0.645", "H 4.094 -0.359 -3.025", "H 3.255 0.593 -1.340", "H 2.130 -1.101 -3.277", "H 0.579 -0.966 -3.492", "H 3.880 -1.720 -1.415", "H 4.173 -2.029 0.099"], "saddle 1": ["Si 2.891 -2.797 1.187", "Si 1.819 -3.543 3.132", "Si 0.014 -4.868 2.436", "Si -1.521 -3.508 1.296", "Si -0.495 -2.592 -0.605", "Si 1.425 -1.394 0.011", "Si 0.818 0.429 1.364", "Si -0.517 -0.269 3.155", "H -0.755 0.722 4.236", "Si 1.037 -1.677 4.329", "Si -2.227 -1.823 2.776", "O -1.751 3.617 -0.703", "C -0.013 3.048 -4.100", "N 0.767 1.899 -3.535", "C -0.173 0.798 -3.148", "C 1.730 1.393 -4.566", "C 1.525 2.356 -2.324", "O -1.114 3.684 2.031", "O -2.770 1.017 -0.357", "O -2.148 1.345 2.102", "H 3.301 -3.948 0.332", "H 4.125 -2.034 1.529", "H 2.764 -4.372 3.939", "H 0.488 -5.975 1.558", "H -0.664 -5.488 3.610", "H -2.699 -4.324 0.874", "H -0.141 -3.678 -1.562", "H -1.449 -1.682 -1.304", "H 2.104 -0.893 -1.220", "H 0.202 1.467 0.506", "H 2.079 1.005 1.919", "H 0.433 -2.197 5.596", "H 2.250 -0.910 4.755", "H -2.537 -2.500 4.071", "H -3.502 -1.239 2.282", "H -1.499 3.751 0.239", "H -0.719 3.396 -3.337", "H -0.550 2.699 -4.989", "H 0.689 3.848 -4.365", "H -0.741 0.496 -4.035", "H -0.846 1.170 -2.368", "H 0.418 -0.042 -2.769", "H 1.159 1.053 -5.438", "H 2.405 2.211 -4.845", "H 2.297 0.561 -4.132", "H 2.081 1.503 -1.920", "H 2.212 3.155 -2.625", "H 0.806 2.726 -1.584", "H -1.553 2.751 2.123", "H -1.674 4.284 2.544", "H -2.097 2.696 -0.710", "H -2.224 0.296 -0.701", "H -2.528 1.096 0.645", "H -2.931 1.280 2.666"], "intermediate 1": ["Si -0.039 1.659 -4.131", "Si -1.493 1.909 -2.312", "Si -3.504 0.788 -2.766", "Si -3.023 -1.496 -2.972", "Si -1.739 -1.675 -4.923", "Si 0.322 -0.618 -4.542", "Si 1.454 -1.586 -2.723", "Si 0.884 -0.756 -0.610", "H 0.830 -1.799 0.451", "Si -0.505 1.104 -0.336", "Si -1.598 -2.052 -1.172", "O 2.411 0.025 -0.127", "C -1.136 -1.544 3.122", "N -0.196 -0.845 4.057", "C -0.547 -1.194 5.472", "C -0.310 0.637 3.866", "C 1.211 -1.277 3.768", "O 2.708 4.054 0.479", "O 3.149 2.246 -1.532", "O 2.772 1.696 2.087", "H -0.609 2.322 -5.339", "H 1.261 2.337 -3.846", "H -1.764 3.367 -2.118", "H -4.141 1.367 -3.985", "H -4.445 1.038 -1.634", "H -4.309 -2.238 -3.180", "H -1.477 -3.105 -5.262", "H -2.398 -1.069 -6.118", "H 1.188 -0.754 -5.754", "H 1.235 -3.061 -2.771", "H 2.917 -1.397 -2.998", "H 0.211 2.270 0.274", "H -1.599 0.775 0.621", "H -2.555 -2.034 0.004", "H -1.422 -3.547 -1.361", "H 3.180 -0.568 -0.111", "H -1.040 -2.626 3.276", "H -0.865 -1.282 2.094", "H -2.158 -1.215 3.344", "H -0.461 -2.280 5.594", "H -1.575 -0.867 5.666", "H 0.152 -0.678 6.141", "H -1.346 0.936 4.066", "H -0.036 0.877 2.834", "H 0.374 1.133 4.565", "H 1.447 -1.019 2.730", "H 1.884 -0.752 4.456", "H 1.279 -2.361 3.918", "H 1.782 4.338 0.441", "H 2.825 3.473 -0.314", "H 2.572 2.304 -2.309", "H 2.878 1.412 -1.068", "H 2.754 2.568 1.639", "H 2.610 1.062 1.353"], "saddle 2": ["Si -0.051 -1.521 -2.660", "Si 1.791 -0.070 -2.575", "Si 1.758 1.226 -4.529", "Si -0.217 2.490 -4.559", "Si -2.045 1.025 -4.633", "Si -2.039 -0.275 -2.681", "Si -2.202 1.108 -0.783", "Si -0.328 2.508 -0.559", "H -0.322 1.788 1.620", "Si 1.710 1.349 -0.698", "Si -0.354 3.763 -2.591", "O 1.472 1.308 3.272", "C 0.029 -4.007 1.680", "N 0.565 -2.659 2.059", "C 0.798 -2.608 3.539", "C 1.860 -2.418 1.344", "C -0.426 -1.602 1.673", "O -0.493 0.507 5.130", "O -0.433 3.863 0.446", "O -2.248 1.420 3.136", "H 0.030 -2.341 -3.903", "H -0.034 -2.463 -1.508", "H 3.049 -0.874 -2.528", "H 2.942 2.132 -4.556", "H 1.837 0.350 -5.733", "H -0.230 3.374 -5.763", "H -3.315 1.800 -4.724", "H -1.969 0.145 -5.834", "H -3.202 -1.212 -2.703", "H -3.415 1.962 -0.955", "H -2.460 0.236 0.393", "H 2.045 0.545 0.503", "H 2.807 2.350 -0.861", "H 0.782 4.735 -2.609", "H -1.599 4.586 -2.684", "H 1.964 0.570 2.879", "H 0.761 -4.768 1.974", "H -0.920 -4.163 2.207", "H -0.128 -4.025 0.595", "H 1.184 -1.615 3.794", "H 1.527 -3.384 3.803", "H -0.156 -2.788 4.048", "H 1.671 -2.432 0.265", "H 2.247 -1.439 1.647", "H 2.564 -3.212 1.622", "H -0.016 -0.620 1.929", "H -0.599 -1.671 0.594", "H -1.358 -1.781 2.221", "H 0.301 0.716 4.590", "H -1.223 0.767 4.524", "H 0.763 1.522 2.585", "H -0.427 3.491 1.356", "H -1.481 1.587 2.500", "H -2.768 0.726 2.702"], "intermediate 2": ["Si 1.304 1.272 -2.953", "Si 1.097 3.146 -1.556", "Si -0.477 4.634 -2.458", "Si -2.562 3.567 -2.617", "Si -2.331 1.740 -4.073", "Si -0.779 0.220 -3.185", "Si -1.585 -0.479 -1.095", "Si -1.702 1.326 0.417", "H -0.865 -0.684 3.013", "Si 0.352 2.472 0.565", "Si -3.255 2.839 -0.491", "O 1.145 0.393 4.067", "C 2.257 -2.940 2.436", "N 2.457 -2.547 1.003", "C 1.614 -3.419 0.123", "C 2.056 -1.114 0.823", "C 3.900 -2.712 0.634", "O -4.214 -1.200 1.830", "O -2.239 0.832 1.910", "O -1.922 -2.824 2.259", "H 1.809 1.692 -4.290", "H 2.292 0.318 -2.374", "H 2.418 3.828 -1.433", "H -0.582 5.838 -1.586", "H -0.043 5.087 -3.810", "H -3.570 4.520 -3.168", "H -3.645 1.061 -4.255", "H -1.880 2.224 -5.408", "H -0.649 -0.953 -4.099", "H -2.958 -1.029 -1.287", "H -0.741 -1.582 -0.565", "H 1.400 1.643 1.216", "H 0.160 3.682 1.417", "H -3.409 4.023 0.403", "H -4.592 2.190 -0.607", "H 1.698 0.651 3.314", "H 2.875 -2.289 3.065", "H 1.197 -2.813 2.686", "H 2.558 -3.988 2.555", "H 0.564 -3.285 0.405", "H 1.922 -4.461 0.269", "H 1.768 -3.114 -0.919", "H 1.009 -1.006 1.126", "H 2.698 -0.492 1.456", "H 2.179 -0.843 -0.232", "H 4.176 -3.765 0.767", "H 4.027 -2.412 -0.413", "H 4.502 -2.072 1.291", "H -3.530 -1.896 1.942", "H -3.675 -0.382 1.852", "H 0.344 -0.029 3.642", "H -1.602 0.154 2.428", "H -1.513 -3.035 1.406", "H -1.457 -1.986 2.558"], "saddle 3": ["Si 1.298 1.236 -2.941", "Si 1.099 3.115 -1.551", "Si -0.458 4.614 -2.466", "Si -2.551 3.565 -2.627", "Si -2.326 1.736 -4.080", "Si -0.793 0.203 -3.182", "Si -1.619 -0.480 -1.094", "Si -1.728 1.320 0.428", "H -0.894 -0.592 3.042", "Si 0.332 2.459 0.568", "Si -3.258 2.847 -0.502", "O 1.172 0.422 4.097", "C 2.215 -2.988 2.402", "N 2.441 -2.542 0.988", "C 1.631 -3.395 0.060", "C 2.023 -1.110 0.847", "C 3.895 -2.674 0.646", "O -4.168 -1.222 1.857", "O -2.253 0.821 1.914", "O -1.831 -2.818 2.283", "H 1.816 1.647 -4.276", "H 2.274 0.275 -2.354", "H 2.426 3.788 -1.424", "H -0.554 5.822 -1.599", "H -0.015 5.059 -3.817", "H -3.548 4.526 -3.186", "H -3.644 1.067 -4.271", "H -1.864 2.215 -5.413", "H -0.670 -0.973 -4.094", "H -2.996 -1.016 -1.299", "H -0.794 -1.597 -0.561", "H 1.376 1.635 1.235", "H 0.144 3.679 1.407", "H -3.409 4.037 0.384", "H -4.603 2.215 -0.626", "H 1.708 0.710 3.342", "H 2.810 -2.351 3.067", "H 1.149 -2.886 2.632", "H 2.530 -4.035 2.491", "H 0.574 -3.288 0.324", "H 1.953 -4.437 0.173", "H 1.802 -3.050 -0.967", "H 0.969 -1.026 1.130", "H 2.643 -0.501 1.515", "H 2.165 -0.802 -0.195", "H 4.184 -3.726 0.752", "H 4.040 -2.339 -0.388", "H 4.472 -2.047 1.336", "H -3.491 -1.922 1.970", "H -3.619 -0.406 1.869", "H 0.358 0.034 3.676", "H -1.562 0.129 2.482", "H -1.435 -2.992 1.415", "H -1.414 -1.961 2.577"], "the products' complex": ["Si -1.742 -4.808 -0.241", "Si -1.864 -2.827 -1.490", "Si -3.728 -1.592 -0.778", "Si -3.504 -1.069 1.498", "Si -3.372 -3.065 2.724", "Si -1.490 -4.281 2.031", "Si 0.438 -2.974 2.345", "Si 0.394 -0.953 1.115", "H -2.417 1.271 -3.200", "Si 0.092 -1.573 -1.146", "Si -1.548 0.189 1.827", "O 1.742 -0.079 1.329", "C 0.550 4.444 -2.334", "N 1.236 3.274 -1.697", "C 2.472 3.739 -0.989", "C 0.311 2.628 -0.709", "C 1.610 2.278 -2.754", "O 3.613 0.034 -0.546", "O 1.682 2.289 2.518", "O 3.550 -0.979 3.067", "H -2.976 -5.620 -0.441", "H -0.586 -5.626 -0.706", "H -2.014 -3.161 -2.938", "H -4.975 -2.377 -1.001", "H -3.840 -0.338 -1.576", "H -4.697 -0.290 1.946", "H -3.272 -2.758 4.179", "H -4.608 -3.873 2.521", "H -1.393 -5.542 2.826", "H 0.570 -2.694 3.806", "H 1.628 -3.789 1.960", "H 0.041 -0.375 -2.029", "H 1.256 -2.390 -1.603", "H -1.441 0.515 3.281", "H -1.707 1.488 1.112", "H -1.723 1.482 -3.432", "H -0.351 4.083 -2.843", "H 0.284 5.162 -1.549", "H 1.238 4.902 -3.054", "H 2.958 2.870 -0.531", "H 3.138 4.208 -1.722", "H 2.180 4.462 -0.218", "H -0.579 2.276 -1.240", "H 0.835 1.788 -0.241", "H 0.037 3.371 0.049", "H 0.695 1.948 -3.259", "H 2.106 1.430 -2.270", "H 2.287 2.766 -3.465", "H 2.893 -0.021 0.148", "H 3.670 -0.861 -0.910", "H 1.694 1.391 2.074", "H 1.885 2.105 3.446", "H 3.872 -1.817 2.705", "H 2.870 -0.662 2.405"], "saddle 4": ["Si 1.376 0.503 -2.689", "Si 1.229 2.510 -1.485", "Si -0.061 4.005 -2.752", "Si -2.205 3.102 -3.039", "Si -2.024 1.093 -4.232", "Si -0.765 -0.422 -2.959", "Si -1.843 -0.806 -0.900", "Si -1.866 1.137 0.421", "H -1.096 -0.266 2.088", "Si 0.228 2.175 0.619", "Si -3.123 2.657 -0.925", "O 0.435 -0.049 4.028", "C 2.919 -2.701 2.615", "N 2.895 -2.117 1.235", "C 1.483 -2.087 0.731", "C 3.441 -0.722 1.273", "C 3.733 -2.957 0.319", "O -2.743 -2.186 2.553", "O -2.926 1.226 1.747", "O -5.001 -0.651 1.545", "H 1.956 0.781 -4.035", "H 2.289 -0.454 -2.005", "H 2.600 3.071 -1.293", "H -0.152 5.316 -2.048", "H 0.589 4.248 -4.071", "H -3.059 4.066 -3.796", "H -3.381 0.531 -4.491", "H -1.373 1.323 -5.553", "H -0.648 -1.715 -3.697", "H -3.256 -1.178 -1.211", "H -1.220 -1.993 -0.262", "H 1.186 1.444 1.486", "H 0.025 3.520 1.237", "H -3.277 3.966 -0.220", "H -4.508 2.134 -1.134", "H -0.195 -0.137 3.246", "H 3.955 -2.708 2.973", "H 2.292 -2.079 3.265", "H 2.523 -3.723 2.567", "H 1.093 -3.111 0.724", "H 1.489 -1.675 -0.283", "H 0.883 -1.454 1.395", "H 3.396 -0.302 0.262", "H 2.826 -0.127 1.957", "H 4.478 -0.764 1.627", "H 4.759 -2.975 0.704", "H 3.315 -3.970 0.297", "H 3.708 -2.511 -0.682", "H -2.060 -1.476 2.399", "H -3.567 -1.780 2.213", "H 1.228 0.351 3.642", "H -2.477 0.680 2.434", "H -5.122 -0.849 0.604", "H -4.376 0.108 1.558"]}, "run_times": ["search by a learned potential (OrbMol-v2) plus a model of solvation (54 atoms): 1,417 s on 32 vCPUs (Intel Xeon).", "convergence of saddles, with the descents to their ends, by B3LYP-D4 in C-PCM water, in PySCF, 4 runs (54 atoms): 3,505 to 6,078 s each on 32 vCPUs (AMD EPYC).", "relaxation of the lowest candidates by B3LYP-D4 in C-PCM water, in PySCF, 5 runs (54 atoms): 1,231 to 6,508 s each on 32 vCPUs (AMD EPYC, Intel Xeon).", "vibrations by B3LYP-D4 in C-PCM water, in PySCF, 42 runs (26 to 54 atoms): 543 to 8,051 s each on 32 vCPUs (AMD EPYC, Intel Xeon).", "search by a learned potential (OrbMol-v2) plus a model of solvation, 3 runs (26 to 28 atoms): 37 to 2,044 s each on 16 vCPUs (AMD EPYC).", "relaxation of the lowest candidates by B3LYP-D4 in C-PCM water, in PySCF, 2 runs (26 to 27 atoms): 52 to 78 s each on 16 vCPUs (AMD EPYC).", "relaxation of the lowest candidates by B3LYP-D4 in C-PCM water, in PySCF (28 atoms): 419 s on 8 vCPUs (AMD EPYC).", "vibrations by B3LYP-D4 in C-PCM water, in PySCF (28 atoms): 659 s on 16 vCPUs (AMD EPYC).", "search by a learned potential (OrbMol-v2) plus a model of solvation, 2 runs (2 to 3 atoms): 10 to 13 s each on 4 vCPUs (AMD EPYC).", "relaxation of the lowest candidates by B3LYP-D4 in C-PCM water, in PySCF, 2 runs (2 to 3 atoms): 12 to 17 s each on 4 vCPUs (AMD EPYC).", "vibrations by B3LYP-D4 in C-PCM water, in PySCF, 2 runs (2 to 3 atoms): 4 to 7 s each on 4 vCPUs (AMD EPYC).", "def2-TZVPD single points in PySCF, in four functionals in SMD water, and in ωB97M-V also in C-PCM and a vacuum, 8 runs (54 atoms): 1,446 to 1,806 s each on 32 vCPUs (AMD EPYC, Intel Xeon).", "def2-TZVPD single points in PySCF, in four functionals in SMD water, and in ωB97M-V also in C-PCM and a vacuum, 4 runs (2 to 28 atoms): 5 to 874 s each on 4 vCPUs (AMD EPYC).", "def2-TZVPD single points in PySCF, in four functionals in SMD water, and in ωB97M-V also in C-PCM and a vacuum (27 atoms): 598 s on 8 vCPUs (AMD EPYC)."]}